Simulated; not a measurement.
{"formula": "Tl2CeI4Br2", "space_group": "C2/m", "property": "Bader charges", "method": {"name": "r²SCAN+rVV10, with Bader's analysis of the density", "program": "our DFT code", "known_error": "In our tests on over 100 crystals, our DFT code's and VASP's mean charges of an element differed by 0.01 e in the median, and by about 0.3 e at most, in perchlorates, where our DFT code's match a calculation with all the electrons."}, "notes": ["A Bader charge is not an oxidation state: in a salt it's usually smaller, and in an alloy it also counts how the atoms share the space.", "Our own script averages the atoms' charges, and gives any maximum of the density on a bond between two like atoms of a non-metal or metalloid to those atoms.", "The values leave out spin–orbit coupling.", "The remaining notes are on the crystal's structure and ground state.", "r²SCAN leaves the 4f electron of trivalent Ce at the Fermi level, which can make an insulator a metal. A partly filled 4f shell has several states in r²SCAN, and a calculation can end in one that is up to 0.1 eV per atom above the lowest.", "Without spin–orbit coupling, the gap in r²SCAN+rVV10 of a halide of Tl or Pb is typically about 10% too narrow."], "caution": "The crystal's structure or ground state is in some doubt; see the notes after the results.", "structure": {"cell": {"a": 13.557, "b": 8.111, "c": 8.154, "beta": 128.05}, "sites": [["Tl", "4i", 0.2401, 0, 0.7432], ["Ce", "2a", 0, 0, 0], ["I", "8j", 0.0504, 0.2577, 0.7936], ["Br", "4i", 0.2497, 0, 0.3414]], "relaxed_in": "r²SCAN+rVV10", "starting_structure": "a calculated one from the Alexandria database"}, "values": {"mean_charges_e": {"Tl": 0.69, "Ce": 1.9, "I": -0.52, "Br": -0.6}, "mean_basin_volumes_Å3": {"Tl": 34.9, "Ce": 19.5, "I": 46.6, "Br": 38.7}}, "ground_state": {"method": "r²SCAN+rVV10", "program": "our DFT code", "energy_above_hull_meV_per_atom": 68, "magnetic_order": "none"}, "notes_on_the_results": {"notes": ["The remaining notes are on the crystal's structure and ground state.", "The crystal's relaxation moved far from the starting structure.", "Its Ce comes out tetravalent, with no moment, which is doubtful in a compound without N, O, F or Cl: in our tests Ce was trivalent in all 30 such compounds that had a gap and a measured structure, though most of their formulas ask for that. So the real crystal, if it exists, may have moments on Ce, and then a narrower gap or none, whatever the method's usual error."]}, "run_times": {"this_property": ["Our DFT code, r²SCAN+rVV10 single point with Bader charges (9 atoms, 5×5×5 k-mesh): 32 s on 16 vCPUs (Intel Xeon)."]}}